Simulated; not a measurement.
{"formula": "La2Ni3Al5", "space_group": "Ibam", "property": "electric field gradients and quadrupole couplings", "method": {"name": "r²SCAN", "program": "our DFT code", "known_error": "In our tests on 74 crystals, none a known magnet or with a U, 83 quadrupole couplings lay typically 10% from the measured ones, but small ones can be far off, and in four salts with nearly degenerate d orbitals Fe's Mössbauer splittings were mostly 1.6 to 3 times too large."}, "notes": ["The gradients are for atoms at rest. Vzz is the tensor's principal value of largest size. A coupling is the size of eQVzz/h, for the isotope's tabulated quadrupole moment Q (Stone, IAEA, INDC(NDS)-0833, 2021). A site's number counts its element's sites in the structure's order.", "The gradients are those of the magnetic state, whose order, uneven filling of the orbitals or slight distortion can give a site a gradient or an asymmetry that the structure's symmetry forbids. Where it makes a site's atoms differ, the largest is given. An NQR line leaves out the hyperfine field of that order, which would split it."], "caution": "Some of these results are doubtful; see the notes after them.", "values": {"sites": {"La": {"Vzz_1e21_V_per_m2": -3.68, "asymmetry": 0.44, "isotope": "139La", "quadrupole_coupling_size_MHz": 18.3, "highest_NQR_line_MHz": 3.85}, "Ni1": {"Vzz_1e21_V_per_m2": -1.79, "asymmetry": 0.71, "isotope": "61Ni", "quadrupole_coupling_size_MHz": 7.03, "highest_NQR_line_MHz": 3.8}, "Ni2": {"Vzz_1e21_V_per_m2": 3.1, "asymmetry": 0.59, "isotope": "61Ni", "quadrupole_coupling_size_MHz": 12.2, "highest_NQR_line_MHz": 6.42}, "Al1": {"Vzz_1e21_V_per_m2": -2.1, "asymmetry": 0.89, "Vzz_axis": "along b", "isotope": "27Al", "quadrupole_coupling_size_MHz": 7.46, "highest_NQR_line_MHz": 2.01}, "Al2": {"Vzz_1e21_V_per_m2": 0.89, "asymmetry": 0.22, "Vzz_axis": "along c (towards a neighbouring Al)", "isotope": "27Al", "quadrupole_coupling_size_MHz": 3.14, "highest_NQR_line_MHz": 0.933}, "Al3": {"Vzz_1e21_V_per_m2": -1.68, "asymmetry": 0.59, "Vzz_axis": "at 35° to its shortest bond (to Ni)", "isotope": "27Al", "quadrupole_coupling_size_MHz": 5.95, "highest_NQR_line_MHz": 1.68}}}, "structure": {"cell": {"a": 10.368, "b": 12.479, "c": 5.61}, "sites": [["La", "8j", 0.221, 0.3586, 0], ["Ni", "4a", 0, 0, 0.25], ["Ni", "8j", 0.1007, 0.6396, 0], ["Al", "4b", 0.5, 0, 0.25], ["Al", "8g", 0, 0.2158, 0.25], ["Al", "8j", 0.1591, 0.0888, 0]], "relaxed_in": "r²SCAN", "starting_structure": "a calculated one from the Alexandria database"}, "ground_state": {"method": "r²SCAN", "program": "our DFT code", "energy_above_hull_meV_per_atom": 102, "magnetic_order": "ferromagnetic", "kind_of_order_is_decided_in_this_method": false}, "notes_on_the_results": {"notes": ["By Löwdin's projections, Al1's p orbital along the axis of Vzz holds 0.85 electrons, and the two across it 0.72 each on average; Al2's p orbital along the axis of Vzz holds 0.70 electrons, and the two across it 0.80 each on average; Al3's p orbital along the axis of Vzz holds 0.85 electrons, and the two across it 0.73 each on average. These counts move charge from anions to cations, so they compare only between sites with like neighbours, and to about 0.03 electron. In our tests an imbalance of under 0.2 electron followed the gradient poorly.", "The gradient at Ni1 and Ni2 is less sure than the known error says. In our repeats of gradients over 0.3 × 10²¹ V/m² that passed our other checks, our DFT code's and VASP's sizes differed by over a quarter at 17 of 48 sites of Ni and 12 of 44 of Ir, against 4% of all others.", "At La, Ni1 and Ni2, a coarser mesh of k-points may change the gradient by up to a quarter, or by 0.04 × 10²¹ V/m² where it is small.", "Where the asymmetry is near 1, Vzz's sign and axis say little.", "The remaining notes are on the crystal's structure and ground state.", "The magnetic order is undecided, since the lowest states are too close to rank with confidence. DFT often gives a metal weak moments that the real one lacks, so this one's may not be real."]}, "run_times": {"this_property": ["Our DFT code, r²SCAN single point with electric field gradients, 2 runs (20 atoms, spin-polarised): 86 s (288 k-points) and 2.7 min (540 k-points) on 16 vCPUs (Intel Xeon).", "Our DFT code, r²SCAN single point (20 atoms, 320 k-points, spin-polarised): 1.8 min on 16 vCPUs (Intel Xeon).", "Together these used 94 vCPU-minutes."]}}